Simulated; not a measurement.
{"formula": "Fe2NiPd", "space_group": "I4/mmm", "property": "orbital make-up of the electronic states", "method": {"name": "r²SCAN, with Löwdin's projections of the states", "program": "our DFT code", "known_error": "In our tests on 61 crystals, our DFT code and VASP agreed within 0.05 eV on a centre and 1 point on a share nine times in ten, but another choice of orbitals often changes a share by 10 to 60% of itself, and typically moves a centre by 0.1 eV, or by 0.3 for an early metal's d and 0.7 for a metal's p."}, "notes": ["Our DFT code projects the states on free atoms' orbitals, made orthogonal by Löwdin's method, and our own script averages over energy, so counts and shares are approximate.", "A shell's centre is the mean energy of the middle 80% of its filled states, over all its element's atoms, and its marks are the means around their 10% and 90% points. Its count includes its share of the bonds, so a formally empty shell has one too.", "Energies are from the Fermi level, and states are counted down to −12 eV. A shell may have gaps between its marks, so its centre is a mean and needn't be a level. Weight in a distant band can pull a mark far out, and the centre too.", "Densities of states are of both spins, and are converged to about 5%, except beside narrow peaks and in dips. Those at the Fermi level are averaged over about 0.1 eV, so beside a steep edge they take in its tail.", "The rest of the states lies in shells that aren't named, such as most elements' outer s, or in no orbital, as between the atoms. Most metals' empty p shells aren't projected on, so their neighbours' counts and shares take in part of that weight.", "The remaining notes are on the crystal's structure and ground state.", "r²SCAN puts the magnetic metals Cr, Fe and Co too low in energy beside many of their compounds, so one that has been made can seem unstable, most of all where that element is among its competing phases.", "r²SCAN can give a metal moments that are too large, or that the real one lacks, and can choose the wrong order."], "values": {"filled_shells": {"Fe 3d": {"electrons_per_atom": 6.6, "centre_eV": -3.04, "lower_mark_eV": -5.1, "upper_mark_eV": -0.8}, "Ni 3d": {"electrons_per_atom": 8.8, "centre_eV": -2.16, "lower_mark_eV": -4.2, "upper_mark_eV": -1.1}, "Pd 4d": {"electrons_per_atom": 9.3, "centre_eV": -3.83, "lower_mark_eV": -5.5, "upper_mark_eV": -1.5}}, "states_at_the_fermi_level_per_eV_per_atom": 0.62, "mean_states_per_eV_per_atom_in_ranges_from_the_fermi_level": {"−1.5 to 0 eV": 1.1, "−0.3 to 0 eV": 0.62, "0 to 0.3 eV": 0.55, "0 to 1.5 eV": 0.75}, "shares_at_the_fermi_level_percent": {"Fe 3d": 57, "Ni 3d": 18, "Pd 4d": 6, "the rest": 19}, "states_at_the_fermi_level_per_eV_per_atom_of_its_element": {"Fe 3d": 0.71, "Ni 3d": 0.45, "Pd 4d": 0.15}}, "structure": {"cell": {"a": 3.671, "c": 7.4}, "sites": [["Fe", "4d", 0, 0.5, 0.25], ["Ni", "2a", 0, 0, 0], ["Pd", "2b", 0, 0, 0.5]], "relaxed_in": "r²SCAN", "starting_structure": "a calculated one from the Alexandria database"}, "ground_state": {"method": "r²SCAN", "program": "our DFT code", "energy_above_hull_meV_per_atom": 30, "magnetic_order": "ferromagnetic"}, "notes_on_the_results": {"notes": ["Within 1.5 eV of the Fermi level the density of states, per eV and atom and averaged over about 0.1 eV, is highest (2.68) at the lower end of that range. Within 1.5 eV of the Fermi level it is lowest (0.42) at +0.45 eV."]}, "run_times": {"this_property": ["Our DFT code, r²SCAN single point with density of states (4 atoms, 11×11×11 k-mesh, 20×20×20 k-mesh for the density of states, spin-polarised): 23 s on 16 vCPUs (AMD EPYC)."]}}